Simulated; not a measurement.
{"formula": "Sr3SnAs4", "space_group": "Pnma", "property": "point defect", "of": {"defect": "Te on As's site", "site": ["As", "4c", 0.0205, 0.25, 0.3897]}, "method": {"name": "HSE06 supercell at one k-point, with the atoms held where r²SCAN+rVV10 left them after a search in PBEsol, and corrected for its size", "program": "VASP 6.6.1, with our DFT code for the band gap and the permittivities, our DFT code for the step to the valence-band top, and pydefect 0.10.1 for the correction", "known_error": "Twenty donors' levels were 0.13 eV from measured ones on average, but the eight deeper than 0.1 eV were 0.3 off and the worst 1.2. Any check of this hybrid's levels against measurement, here or in the notes, used r²SCAN's step from the supercell's highest filled level to the valence-band top. None was repeated with the hybrid's own step, which is used here. That step is calculated in our DFT code, and is taken to be the same in VASP."}, "notes": ["Charges from +1 to −1 were calculated, in a supercell of 64 atoms whose images lie 13.1 Å apart. There, at one mean-value k-point, away from Γ, VASP relaxed 13 defect structures with PBEsol, and then, with r²SCAN+rVV10, the best at each charge that the defect held. A relaxation stops, often at its first step in the second functional, once it is predicted to gain under 4 meV more in the first or 8 meV in the second, and that gain is counted. One that runs out of steps may have up to 50 meV left. The size correction (after Kumagai and Oba) uses a static permittivity of 19 to 29 by axis. Of three sites it is on the one that is lowest at a charge of +1, by 0.44 and 0.85 eV in PBEsol. Its other charges were started only there, and on another site its levels may differ.", "Only the nearest neighbours are listed, so longer bonds may be left out."], "caution": "Some of these results are doubtful; see the notes after them.", "values": {"host_band_gap_eV": 1.15, "stable_charges": [1, 0], "further_charges_may_be_stable": true, "transition_levels": [{"charges": "+1/0", "above_valence_band_eV": null, "below_conduction_band_eV": null}]}, "structure": {"cell": {"a": 8.546, "b": 10.811, "c": 9.982}, "sites": [["Sr", "4c", 0.156, 0.25, 0.0903], ["Sr", "8d", 0.0514, 0.5536, 0.3102], ["Sn", "4c", 0.265, 0.25, 0.5425], ["As", "4c", 0.0205, 0.25, 0.3897], ["As", "4c", 0.1849, 0.25, 0.7879], ["As", "8d", 0.1304, 0.5327, 0.9603]], "relaxed_in": "r²SCAN+rVV10", "starting_structure": "a calculated one from the Alexandria database"}, "ground_state": {"method": "r²SCAN+rVV10", "program": "our DFT code", "energy_above_hull_meV_per_atom": 83, "magnetic_order": "none"}, "notes_on_the_results": {"notes": ["VASP then ran HSE06 on two of the defect's structures and on the perfect cell, with the atoms held. Those are the states that were stable in r²SCAN or might become so, and the hybrid hasn't tested any other charge. The valence-band top is the perfect cell's highest level, moved by HSE06's own step from its k-point to the true top, and the gap of 1.1 eV is HSE06's by our DFT code. These values leave out spin–orbit coupling, which hardly changes the ground state's gap. The step from the perfect cell's highest filled level to the valence-band top is 0.43 eV, by two HSE06 runs in our DFT code on r²SCAN+rVV10's structures: the perfect supercell at its one k-point, and the crystal's own cell on a k-mesh. Having only one k-point shifts that level, usually downwards through the exact exchange, and counting the step from it cancels that error.", "A carrier is widely spread in the hybrid. In so small a cell its exchange with itself and the size correction then make its level too deep, so that isn't settled.", "As the Fermi level rises through the gap, the defect's charge goes from +1 to 0. (+1/0) isn't settled, and came out 0.96 eV above the valence-band top and 0.19 eV below the conduction-band bottom. No negative state was found to be stable in the gap.", "Counting from the valence-band top, the study from r²SCAN+rVV10's energies, in the same gap, has (+1/0) at 0.99 eV.", "At a charge of +1, it has 1 Sn at 2.93 Å and 4 Sr at 3.30 to 3.47 Å, where As had 1 Sn at 2.59 Å and 4 Sr at 3.12 to 3.39 Å. At a charge of 0, with one unpaired electron and 53% of the atoms' spin on two Sn and four As, it has 1 Sn at 3.08 Å, 6 Sr at 3.30 to 3.69 Å and 1 As at 3.75 Å, where As had 1 Sn at 2.59 Å, 6 Sr at 3.12 to 3.72 Å and 1 As at 3.86 Å.", "At a charge of 0 a carrier has a wide orbital, which in so small a cell gains up to 0.07 eV too much by exchange with itself, so it may be bound that much less.", "At a charge of −1 the extra electrons spread widely from each of the search's usual starting structures that settled in PBEsol, whose conduction band lies too low. So four distorted starting structures were relaxed again at a k-point where that band lies 0.17 eV higher. None gave a settled structure with those electrons localised in the gap. A DX centre isn't ruled out.", "The remaining notes are on the crystal's structure and ground state.", "At its size, the gap in r²SCAN+rVV10 is typically 20 to 40% too narrow, by our tests, and can be under half the real one."]}, "run_times": {"this_property": ["Our DFT code, r²SCAN single point, 2 runs (32 atoms): 9 s (54 k-points) and 12 s (3×3×3 k-mesh) on 16 vCPUs (AMD EPYC).", "Our DFT code, r²SCAN single point with band energies, 4 runs (32 atoms, 36 k-points): from 17 s (bands at 4 k-points) to 43 s (bands at 22 k-points) on 16 vCPUs, summing to 2.0 min.", "Our DFT code, HSE06 single point with band energies (32 atoms, 8 k-points, bands at 5 k-points): 3.9 min on 32 vCPUs (AMD EPYC).", "Our DFT code, r²SCAN DFPT Γ-point phonons, permittivity and Born charges with their ground state (32 atoms, 36 k-points, 288-point k-mesh for the density and further k-points of its own for the field's response): 19 min on 32 vCPUs (Intel Xeon).", "pydefect, finite-size charge corrections, 13 runs: 1 to 4 s each on 4 vCPUs, summing to 26 s.", "Our DFT code, HSE06 single point of the perfect supercell for the step to the valence-band top (64 atoms, 1 k-point): 90 s on 16 vCPUs (Intel Xeon).", "Our DFT code, HSE06 single point with band edges for the step to the valence-band top (32 atoms, 27 k-points): 3.0 min on 16 vCPUs (Intel Xeon).", "Its runs, timed or not, include those on the perfect crystal, and the semilocal search for the defect's structures."]}}